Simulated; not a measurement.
{"formula": "Ba6PdPt2Au", "space_group": "R3", "property": "electric field gradients and quadrupole couplings", "method": {"name": "r²SCAN", "program": "our DFT code", "known_error": "These runs use's own PAW data, which differ from the ground state's."}, "notes": ["The gradients are for atoms at rest. Vzz is the tensor's principal value of largest size. A coupling is the size of eQVzz/h, for the isotope's tabulated quadrupole moment Q (Stone, IAEA, INDC(NDS)-0833, 2021). A site's number counts its element's sites in the structure's order.", "Spin–orbit coupling is left out, which can move the gradients at and beside Pt and Au. In our tests it moved some heavy elements' by next to nothing, and Bi's in Bi₂Se₃ by over half."], "caution": "Some of these results are doubtful; see the notes after them.", "structure": {"cell": {"a": 7.908, "c": 22.407}, "sites": [["Ba", "9b", 0.0052, 0.3486, 0], ["Ba", "9b", 0.0114, 0.6474, 0.5026], ["Pd", "3a", 0, 0, 0.9258], ["Pt", "3a", 0, 0, 0.2488], ["Pt", "3a", 0, 0, 0.7465], ["Au", "3a", 0, 0, 0.4272]], "relaxed_in": "r²SCAN", "starting_structure": "a calculated one from the Alexandria database"}, "values": {"sites": {"Ba1": {"Vzz_1e21_V_per_m2": 6.65, "asymmetry": 0.87, "isotope": "137Ba", "quadrupole_coupling_size_MHz": 38.0, "highest_NQR_line_MHz": 21.2}, "Ba2": {"Vzz_1e21_V_per_m2": -6.05, "asymmetry": 0.95, "isotope": "137Ba", "quadrupole_coupling_size_MHz": 34.5, "highest_NQR_line_MHz": 19.7}, "Pd": {"Vzz_1e21_V_per_m2": -1.61, "asymmetry": 0.0, "isotope": "105Pd", "quadrupole_coupling_size_MHz": 25.7, "highest_NQR_line_MHz": 7.7}, "Pt1": {"Vzz_1e21_V_per_m2": -4.05, "asymmetry": 0.0}, "Pt2": {"Vzz_1e21_V_per_m2": null}, "Au": {"Vzz_1e21_V_per_m2": -5.3, "asymmetry": 0.0, "Vzz_axis": "along c", "isotope": "197Au", "quadrupole_coupling_size_MHz": 70.0, "highest_NQR_line_MHz": 35.0}}}, "ground_state": {"method": "r²SCAN", "program": "our DFT code", "energy_above_hull_meV_per_atom": 51, "magnetic_order": "none"}, "notes_on_the_results": {"notes": ["In 10²¹ V/m², Vzz comes out as −0.61 (asymmetry 0.00) at Pt2. That isn't given as a value, since it changes much with the k-points.", "At Au, a coarser mesh of k-points changes the gradient by 5%.", "By Löwdin's projections in our DFT code, Au's d orbitals hold 9.73 electrons, and dxy + dx²−y² − (dxz + dyz)/2 − dz² is 0.00, with z along the axis of Vzz. These counts move charge from anions to cations, so they compare only between sites with like neighbours, and to about 0.03 electron. A positive imbalance makes Vzz more positive, but uneven p orbitals, which aren't counted, often outweigh it.", "The gradient at Pd and Pt1 is what is left of large parts that cancel. In our repeats of gradients over 0.3 × 10²¹ V/m² that passed our other checks, our DFT code's and VASP's sizes differed by over a quarter at 3 of 36 sites of Pd.", "The gradient at Au is less sure than the known error says. Those of linear gold(I) were 11 to 38% too small, and those of square-planar gold(III) up to 1.9 mm/s off, most of all where the measured one is near zero.", "At Ba1, Ba2, Pd and Pt1, a coarser mesh of k-points may change the gradient by up to a quarter, or by 0.04 × 10²¹ V/m² where it is small.", "We haven't compared a gradient at Pt1 with measurement, so the known error doesn't cover it.", "Where the asymmetry is near 1, Vzz's sign and axis say little."]}, "run_times": {"this_property": ["Our DFT code, r²SCAN single point with electric field gradients (10 atoms, 11×11×11 k-mesh): 2.6 min on 16 vCPUs (Intel Xeon).", "Our DFT code, r²SCAN single point with electric field gradients on a coarser k-mesh as a check (10 atoms, 448 k-points): 2.5 min on 4 vCPUs (Intel Xeon).", "Our DFT code, r²SCAN single point (10 atoms, 245 k-points): 24 s on 16 vCPUs (AMD EPYC).", "Together these used 59 vCPU-minutes."]}}